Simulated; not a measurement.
{"formula": "Nd2InGe2", "space_group": "P4/mbm", "property": "orbital make-up of the electronic states", "method": {"name": "r²SCAN, with Löwdin's projections of the states", "program": "our DFT code", "known_error": "In our tests on 61 crystals, our DFT code and VASP agreed within 0.05 eV on a centre and 1 point on a share nine times in ten, but another choice of orbitals often changes a share by 10 to 60% of itself, and typically moves a centre by 0.1 eV, or by 0.3 for an early metal's d and 0.7 for a metal's p."}, "notes": ["Our DFT code projects the states on free atoms' orbitals, made orthogonal by Löwdin's method, and our own script averages over energy, so counts and shares are approximate.", "A shell's centre is the mean energy of the middle 80% of its filled states, over all its element's atoms, and its marks are the means around their 10% and 90% points. Its count includes its share of the bonds, so a formally empty shell has one too.", "Energies are from the Fermi level, and states are counted down to −17 eV. A shell may have gaps between its marks, so its centre is a mean and needn't be a level. Weight in a distant band can pull a mark far out, and the centre too.", "Densities of states are of both spins, and are converged to about 5%, except beside narrow peaks and in dips. Those at the Fermi level are averaged over about 0.1 eV, so beside a steep edge they take in its tail.", "The rest of the states lies in shells that aren't named, such as most elements' outer s, or in no orbital, as between the atoms. Most metals' empty p shells aren't projected on, so their neighbours' counts and shares take in part of that weight.", "The d shell of Nd is wide enough to take in part of the neighbours' states, so its weight in the filled states and at the Fermi level can be too high.", "These states are calculated without spin–orbit coupling, which would split In 5p.", "The remaining notes are on the crystal's structure and ground state.", "Nd is calculated as trivalent, with its 4f electrons held in the core, so their moment and levels are left out. Its PAW file is pslibrary's, regenerated with an added f projector that was set by agreement with VASP."], "structure": {"cell": {"a": 7.553, "c": 4.349}, "sites": [["Nd", "4g", 0.1801, 0.6801, 0], ["In", "2b", 0, 0, 0.5], ["Ge", "4h", 0.3826, 0.8826, 0.5]], "relaxed_in": "r²SCAN", "starting_structure": "a measured one from the Crystallography Open Database"}, "values": {"filled_shells": {"Nd 5d": {"electrons_per_atom": 2.2, "centre_eV": -2.31, "lower_mark_eV": -7.2, "upper_mark_eV": -0.4}, "In 5s": {"electrons_per_atom": 1.2, "centre_eV": -5.46, "lower_mark_eV": -8.3, "upper_mark_eV": -1.0}, "In 5p": {"electrons_per_atom": 1.9, "centre_eV": -2.79, "lower_mark_eV": -7.9, "upper_mark_eV": -0.9}, "Ge 4s": {"electrons_per_atom": 1.3, "centre_eV": -8.63, "lower_mark_eV": -10.2, "upper_mark_eV": -4.5}, "Ge 4p": {"electrons_per_atom": 2.8, "centre_eV": -2.68, "lower_mark_eV": -6.1, "upper_mark_eV": -1.0}}, "states_at_the_fermi_level_per_eV_per_atom": 0.41, "mean_states_per_eV_per_atom_in_ranges_from_the_fermi_level": {"−1.5 to 0 eV": 0.46, "−0.3 to 0 eV": 0.46, "0 to 0.3 eV": 0.36, "0 to 1.5 eV": 0.57}, "shares_at_the_fermi_level_percent": {"Nd 5d": 50, "Ge 4p": 19, "In 5s": 11, "In 5p": 10, "Ge 4s": 5, "the rest": 4}, "states_at_the_fermi_level_per_eV_per_atom_of_its_element": {"Nd 5d": 0.52, "In 5s": 0.23, "In 5p": 0.21, "Ge 4s": 0.052, "Ge 4p": 0.2}}, "ground_state": {"method": "r²SCAN", "program": "our DFT code", "energy_above_hull_meV_per_atom": 0, "magnetic_order_without_4f_moments": "none"}, "notes_on_the_results": {"notes": ["Within 1.5 eV of the Fermi level the density of states, per eV and atom and averaged over about 0.1 eV, is highest (1.05) at +1.35 eV. Within 1.5 eV of the Fermi level it is lowest (0.21) at −0.65 eV."]}, "run_times": {"this_property": ["Our DFT code, r²SCAN single point with density of states (10 atoms, 200 k-points, 1,215-point k-mesh for the density of states): 24 s on 16 vCPUs (AMD EPYC)."]}}